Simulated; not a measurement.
{"formula": "CaCo2Si2N", "space_group": "I4/mmm", "property": "relaxed structure and formation energy", "method": {"name": "r²SCAN", "program": "dft", "known_error": "On magnetic metals in our tests, it missed measured formation enthalpies by 0.08 eV per atom and volumes by 2% on average. Its competing phases and elements may have used any of our builds. Put on one zero, their energies agreed within 0.13 meV per atom in nine of ten, but about one magnetic run in fifty ended in another state."}, "notes": ["A learned potential took the relaxation's first steps, and DFT finished it. No distortion of lower symmetry was looked for, except any that an order of spins or orbitals brings, so the crystal may be unstable against one.", "The hull is built from a list of measured and predicted phases of these elements, in the same method. Most of those were relaxed by a learned potential and then loosely by DFT, which in a few left the potential's cell as it was.", "In our tests the cohesive energies of 22 transition metals missed by 0.4 eV per atom on average, and a compound carries its elements' errors in proportion.", "The states at the Fermi level are averaged over about 0.1 eV.", "Our list of phases has no other structure of this formula, so none was compared."], "caution": "Some of these results are doubtful; see the notes after them.", "values": {"formation_energy_eV_per_atom": -0.73, "energy_above_hull_meV_per_atom": 61, "cohesive_energy_eV_per_atom": 5.01, "band_gap_eV": 0.0, "states_at_fermi_level_per_eV_per_atom": 0.5, "unenhanced_sommerfeld_coefficient_mJ_per_K2_per_mol_of_atoms": 1.18, "density_g_per_cm3": 4.67, "volume_Å3_per_atom": 13.51, "magnetic_order": "ferromagnetic", "kind_of_order_is_decided_in_this_method": false, "net_moment_μB_per_formula_unit": 0.65, "dimensions_of_bonding": 3, "is_polar": false, "nearest_neighbours_Å": {"Si–N": 1.73, "Co–Si": 2.22, "Ca–N": 2.62}, "neighbours": {"Ca": "4 N at 2.62 Å and 8 Si at 3.14 Å", "Co": "4 Si at 2.22 Å and 4 Co at 2.62 Å", "Si": "1 N at 1.73 Å, 4 Co at 2.22 Å and 4 Ca at 3.14 Å", "N": "2 Si at 1.73 Å (180° apart) and 4 Ca at 2.62 Å [NSi₂Ca₄ octahedron]"}, "shortest_distances_of_other_pairs_Å": {"Si–Si": 3.45, "Ca–Co": 3.48, "Ca–Ca": 3.71}, "lowest_mixture_of_other_formulas": [{"formula": "CaCo2Si2", "space_group": "I4/mmm", "share_of_atoms": 0.417, "formation_energy_eV_per_atom": -0.547, "structure_is_from": "the Materials Project"}, {"formula": "CaSiN2", "space_group": "P2_12_12_1", "share_of_atoms": 0.333, "formation_energy_eV_per_atom": -1.449, "structure_is_from": "our own calculations"}, {"formula": "Co3Si", "space_group": "Fm-3m", "share_of_atoms": 0.167, "formation_energy_eV_per_atom": -0.24, "structure_is_by_analogy": true}, {"formula": "CoSi", "space_group": "P2_13", "share_of_atoms": 0.083, "formation_energy_eV_per_atom": -0.479, "structure_is_from": "the Materials Project"}], "energy_above_that_mixture_meV_per_atom": 61}, "structure": {"cell": {"a": 3.711, "c": 11.766}, "sites": [["Ca", "2a", 0, 0, 0], ["Co", "4d", 0, 0.5, 0.25], ["Si", "4e", 0, 0, 0.3533], ["N", "2b", 0, 0, 0.5]], "relaxed_in": "r²SCAN", "before_relaxation": {"source": "a calculated one, made by putting other elements into a structure from the Materials Project or the Crystallography Open Database and relaxing it with the learned potential PET-OMat", "space_group": "I4/mmm", "cell": {"a": 3.748, "c": 11.784}, "sites": [["Ca", "2a", 0, 0, 0], ["Co", "4d", 0, 0.5, 0.25], ["Si", "4e", 0, 0, 0.3523], ["N", "2b", 0, 0, 0.5]]}}, "notes_on_the_results": {"notes": ["Through its 4 N, Ca shares edges with 4 Ca, and corners with 4 Ca (Ca–N–Ca 180°). That count leaves out Co and Si.", "The formation energy is relative to fcc Ca, ferromagnetic fcc Co (lower in r²SCAN than its usual form), diamond Si and N₂ molecules.", "The CaSiN₂ in the mixture lies 14 meV per atom below a measured form, which is in space group Pbca (COD 4311197).", "The magnetic order is undecided, since the lowest states are too close to rank with confidence. DFT often gives a metal weak moments that the real one lacks, so this one's may not be real."]}, "run_times": {"relaxation_and_ground_state": ["r²SCAN single point, 12 runs: from 7 s (6 atoms, 400 k-points, light settings) to 22 s (6 atoms, 1,125 k-points, spin-polarised) on 4 vCPUs (AMD EPYC), summing to 2.9 min.", "r²SCAN single point, 3 runs (12 atoms, spin-polarised): from 11 s to 13 s (both of those: 288 k-points, light settings) on 16 vCPUs (AMD EPYC), summing to 35 s.", "r²SCAN relaxation, 3 runs (spin-polarised): from 11 s (6 atoms, 512 k-points, 5 steps) to 19 s (12 atoms, 600 k-points, 4 steps) on 16 vCPUs (AMD EPYC), summing to 42 s.", "r²SCAN relaxation (6 atoms, 512 k-points, 4 steps): 15 s on 4 vCPUs (AMD EPYC).", "r²SCAN single point (6 atoms, 400 k-points, spin-polarised, light settings): 39 s on 4 vCPUs (AMD EPYC).", "r²SCAN single point with band energies (6 atoms, 1,200 k-points, bands at 256 k-points, spin-polarised): 14 s on 16 vCPUs (AMD EPYC).", "Together these used 39 vCPU-minutes."]}}